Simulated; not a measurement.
{"formula": "Ca2YAl9", "space_group": "R-3m", "property": "optical response and colour of a metal", "method": {"name": "r²SCAN", "program": "dft", "known_error": "In our tests on 21 metals, its reflectance near 633 nm missed the measured one by 4 percentage points in the median, but by 19 to 28 in copper, TiN and AuAl₂, and in an earlier test by 38 in VN."}, "notes": ["The spectrum is that of independent particles, without local fields or spin–orbit coupling. The free electrons' damping isn't calculated, but taken as 0.1 eV. The transitions between bands are smeared by 0.1 eV, and their lifetimes, which would smooth peaks and dips, are left out.", "A reflectance is a flat surface's at normal incidence, and the colour is that of its mirror reflection in daylight. They and ε are means over polarisations. The film is free-standing and has that mean ε, and the sunlight is AM1.5G. The sphere is far smaller than the wavelength, and a value for a range is a mean over photon energy. The dip is the lowest clear local minimum from 390 to 750 nm, and its place is only rough.", "The lowest plasmon is taken as the first energy at which ε₁ rises through zero with an ε₂ under 2, or under 5 if that zero is sharp. The strongest peak of energy loss can lie far higher. Over 8 eV ε₁ often grazes zero, so the plasmon can be many eV wide, and another zero could have counted. Its energy hasn't been tested against measurement."], "values": {"unscreened_plasma_energy_of_free_electrons_eV": 4.02, "least_unscreened_plasma_energy_over_polarisations_eV": 3.74, "polarisation_of_plasmon_and_onset": "none, as they are those of the mean ε", "lowest_plasmon_eV": 13.93, "interband_onset_eV": null, "reflectance_percent": {"450 nm": 66, "550 nm": 66, "633 nm": 67, "650 nm": 67}, "permittivity_at_633_nm": {"ε1": -11, "ε2": 28}, "dip_in_reflectance": {"wavelength_nm": 510, "reflectance_percent": 64}, "interband_ε2": {"0.5 eV": 100, "0.75 eV": 78, "1 eV": 65, "1.25 eV": 46, "1.5 eV": 41, "2 eV": 27, "3 eV": 18, "5 eV": 4.3}, "plasmonic_quality_−ε1/ε2_at_633_nm": 0.41, "colour_CIELAB": {"L*": 85, "a*": 1, "b*": 1, "C*": 2}, "sunlight_absorbed_by_an_opaque_piece_percent": 30, "daylight_through_a_10_nm_film_percent": 16, "width_of_hyperbolic_range_eV": 0.0, "absorption_of_a_small_sphere_in_water_um2_per_um3": {"400 to 700 nm": 11, "700 to 1350 nm": 3.2}, "mean_interband_ε2_from_800_to_2500_nm": 63}, "structure": {"cell": {"a": 5.571, "c": 26.643}, "sites": [["Ca", "6c", 0, 0, 0.1423], ["Y", "3a", 0, 0, 0], ["Al", "3b", 0, 0, 0.5], ["Al", "6c", 0, 0, 0.3349], ["Al", "18h", 0.1645, 0.8355, 0.2519]], "relaxed_in": "r²SCAN", "starting_structure": "a calculated one from the Alexandria database"}, "ground_state": {"method": "r²SCAN", "program": "dft", "energy_above_hull_meV_per_atom": 33, "magnetic_order": "none"}, "notes_on_the_results": {"notes": ["The free electrons' plasma energy is 4.02 eV (4.2 across c and 3.7 along c). With the transitions between bands, the lowest plasmon lies at 13.93 eV, where the mean ε₁ rises through zero and ε₂, with the free electrons' part, is 0.08.", "The mean ε₂ of the transitions between bands is already over 1 at 0.3 eV, the lowest energy that is looked at, so no onset is given. A clear window, in which it stays under 1 just above the plasmon, is looked for only where the plasmon lies under 5 eV.", "At 633 nm, depending on the polarisation, it reflects 65% across c and 71% along c, a contrast of 6 points.", "The absorption of a small sphere of it in water has no strong, clear peak between 0.5 and 5 eV, but rises to 80 μm² per μm³ by 5 eV. The sphere's plasmon needs ε₁ near −3.5 and a small ε₂.", "From 0.55 eV to 0.87 eV, ε₁ is negative for one polarisation and positive for another. But to count as hyperbolic it has to be larger in size than ε₂ in both, and no such range is 0.05 eV wide. Within that stretch it comes nearest at 0.71 eV, where ε is −29 + 80i across c and 15 + 93i along c."]}, "run_times": {"this_property": ["r²SCAN single point with independent-particle optics (12 atoms, 256 k-points, 116 bands, k·p interpolation between the k-points): 69 s on 4 vCPUs (AMD EPYC)."]}}